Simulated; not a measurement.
{"formula": "SrCaSn", "space_group": "P6_3/mmc", "property": "Bader charges", "method": {"name": "r²SCAN, with Bader's analysis of the density", "program": "our DFT code", "known_error": "In our tests on over 100 crystals, our DFT code's and VASP's mean charges of an element differed by 0.01 e in the median, and by about 0.3 e at most, in perchlorates, where our DFT code's match a calculation with all the electrons."}, "notes": ["A Bader charge is not an oxidation state: in a salt it's usually smaller, and in an alloy it also counts how the atoms share the space.", "Our own script averages the atoms' charges, and gives any maximum of the density on a bond between two like atoms of a non-metal or metalloid to those atoms.", "Electrons between the atoms, as in an electride, count as an atom's unless the density has a maximum there.", "The values leave out spin–orbit coupling."], "structure": {"cell": {"a": 5.464, "c": 7.738}, "sites": [["Sr", "2a", 0, 0, 0], ["Ca", "2c", "1/3", "2/3", 0.25], ["Sn", "2d", "1/3", "2/3", 0.75]], "relaxed_in": "r²SCAN", "starting_structure": "a calculated one from the Open Quantum Materials Database"}, "values": {"mean_charges_e": {"Sr": 1.26, "Ca": 1.28, "Sn": -2.54}, "mean_basin_volumes_Å3": {"Sr": 23.0, "Ca": 17.1, "Sn": 60.0}}, "ground_state": {"method": "r²SCAN", "program": "our DFT code", "energy_above_hull_meV_per_atom": 66, "magnetic_order": "none"}, "notes_on_the_results": {"notes": ["The remaining notes are on the crystal's structure and ground state.", "The crystal lies 66 meV per atom above another structure of this formula, a measured one (COD 1528699) in space group Pnma."]}, "run_times": {"this_property": ["Our DFT code, r²SCAN single point with Bader charges (6 atoms, 567 k-points): 17 s on 4 vCPUs (Intel Xeon)."]}}